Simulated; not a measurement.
{"formula": "Cs3NaNp2Te6", "space_group": "C2/m", "property": "orbital make-up of the electronic states", "method": {"name": "r²SCAN+rVV10, with Löwdin's projections of the states", "program": "our DFT code", "known_error": "In our tests on 61 crystals, our DFT code and VASP agreed within 0.05 eV on a centre and 1 point on a share nine times in ten, but another choice of orbitals often changes a share by 10 to 60% of itself, and typically moves a centre by 0.1 eV, or by 0.3 for an early metal's d and 0.7 for a metal's p."}, "notes": ["Our DFT code projects the states on free atoms' orbitals, made orthogonal by Löwdin's method, and our own script averages over energy, so counts and shares are approximate.", "A shell's centre is the mean energy of the middle 80% of its filled states, over all its element's atoms, and its marks are the means around their 10% and 90% points. Its count includes its share of the bonds, so a formally empty shell has one too.", "Energies are from the valence-band top, and states are counted down to −12 eV, or −17 for Cs 5p, Np 6d, Te 5s and Te 5p. A shell may have gaps between its marks, so its centre is a mean and needn't be a level. Weight in a distant band can pull a mark far out, and the centre too.", "In reality the 5f states of Np are much changed by spin–orbit coupling and by correlation, which are left out, so their figures are only a rough guide.", "The shares of the highest filled and the lowest empty state are means over any states that are degenerate with them. Those within 0.3 eV can differ, since a flatter band nearby can outweigh that state.", "The rest of the states lies in shells that aren't named, such as most elements' outer s, or in no orbital, as between the atoms. Most metals' empty p shells aren't projected on, so their neighbours' counts and shares take in part of that weight.", "The empty d shell of Cs isn't projected on, so the other atoms' shares take in part of that weight.", "The d shell of Np is wide enough to take in part of the neighbours' states, so its weight in the filled states can be too high.", "These states are calculated without spin–orbit coupling, which would split Cs 5p and Te 5p.", "The remaining notes are on the crystal's structure and ground state.", "A partly filled 5f shell has several states in r²SCAN, and a calculation can end in one that is up to 0.1 eV per atom above the lowest, with another gap and another ranking of the magnetic orders.", "The ground state's moments on neptunium are the spins alone, without the orbital moments that spin–orbit coupling brings. The real moments on neptunium, and their order, may be quite different, or they may vanish.", "With moments on an open 5f shell, the gap in r²SCAN+rVV10 was typically one to two thirds of HSE06's in our tests, both without spin–orbit coupling, which may narrow them.", "With spin–orbit coupling a gap in r²SCAN+rVV10 is usually too narrow, so it needn't be nearer the real one than the gap without.", "r²SCAN+rVV10 can choose the wrong magnetic order, or give one to a crystal that really has none."], "caution": "The crystal's structure or ground state is in some doubt; see the notes after the results.", "structure": {"cell": {"a": 7.955, "b": 13.758, "c": 9.175, "beta": 106.55}, "sites": [["Cs", "2a", 0, 0, 0], ["Cs", "4g", 0, 0.3451, 0], ["Na", "2d", 0, 0.5, 0.5], ["Np", "4h", 0, 0.1679, 0.5], ["Te", "4i", 0.2092, 0, 0.6863], ["Te", "8j", 0.2424, 0.3222, 0.6942]], "relaxed_in": "r²SCAN+rVV10", "starting_structure": "a calculated one from the Alexandria database"}, "values": {"filled_shells": {"Cs 5p": {"electrons_per_atom": 6.0, "centre_eV": -8.35, "lower_mark_eV": -8.8, "upper_mark_eV": -8.1}, "Np 6d": {"electrons_per_atom": 2.3, "centre_eV": null, "lower_mark_eV": null, "upper_mark_eV": -0.8}, "Np 5f": {"electrons_per_atom": 4.0, "centre_eV": -0.75, "lower_mark_eV": -1.3, "upper_mark_eV": -0.2}, "Te 5s": {"electrons_per_atom": 1.7, "centre_eV": -9.71, "lower_mark_eV": -10.1, "upper_mark_eV": -8.6}, "Te 5p": {"electrons_per_atom": 4.7, "centre_eV": -1.15, "lower_mark_eV": -2.3, "upper_mark_eV": -0.2}}, "shares_within_0.3_eV_of_the_valence_band_top_percent": {"Te 5p": 72, "Np 5f": 23, "Np 6d": 2, "the rest": 3}, "shares_within_0.3_eV_of_the_conduction_band_bottom_percent": {"Np 5f": 81, "Te 5p": 13, "Np 6d": 2, "Te 5s": 1, "the rest": 2}, "shares_of_the_highest_filled_state_percent": {"Te 5p": 76, "Np 5f": 19, "Np 6d": 2, "the rest": 3}, "shares_of_the_lowest_empty_state_percent": {"Np 5f": 90, "Te 5p": 5, "Np 6d": 3, "Te 5s": 1, "the rest": 1}}, "ground_state": {"method": "r²SCAN+rVV10", "program": "our DFT code", "energy_above_hull_meV_per_atom": 35, "magnetic_order": "antiferromagnetic"}, "notes_on_the_results": {"notes": ["Part of Np 6d lies far down, among the s bands, which pull its lower mark down to −9.7 eV, and can pull its centre too, which comes out at −2.48 eV, so neither is given as a value.", "The highest energy at which Cs 5p holds most of the states is −7.96 eV, and the next band begins 5.20 eV above that.", "The remaining notes are on the crystal's structure and ground state.", "The ground state's band edges weren't searched for again with spin–orbit coupling, so its gap with that may be too wide."]}, "run_times": {"this_property": ["Our DFT code, r²SCAN+rVV10 single point with density of states (24 atoms, 48 k-points, 245-point k-mesh for the density of states, spin-polarised): 13 min on 32 vCPUs (Intel Xeon)."]}}